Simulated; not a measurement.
{"formula": "Ba3Zn4Si2", "space_group": "C2/m", "property": "relaxed structure and formation energy", "method": {"name": "r²SCAN", "program": "dft", "known_error": "On alloys and other crystals with few anions or none in our tests, it missed measured formation enthalpies by 0.05 eV per atom and volumes by 1.5% on average. Its competing phases and elements may have used any of our builds. Put on one zero, their energies agreed within 0.13 meV per atom in nine of ten, but about one magnetic run in fifty ended in another state."}, "notes": ["The hull is built from a list of measured and predicted phases of these elements, in the same method. Most of those were relaxed by a learned potential and then loosely by DFT, which in a few left the potential's cell as it was.", "The states at the Fermi level are averaged over about 0.1 eV.", "A label such as Ba1 counts that element's sites, in the structure's order.", "The formation energy is relative to bcc Ba, hcp Zn and diamond Si.", "Our list of phases has no other structure of this formula, so none was compared."], "caution": "Some of these results are doubtful; see the notes after them.", "values": {"formation_energy_eV_per_atom": -0.366, "energy_above_hull_meV_per_atom": 30, "cohesive_energy_eV_per_atom": 2.74, "band_gap_eV": 0.0, "states_at_fermi_level_per_eV_per_atom": 0.49, "unenhanced_sommerfeld_coefficient_mJ_per_K2_per_mol_of_atoms": 1.16, "density_g_per_cm3": 4.91, "volume_Å3_per_atom": 27.4, "magnetic_order": "ferromagnetic", "kind_of_order_is_decided_in_this_method": false, "net_moment_μB_per_formula_unit": 0.66, "dimensions_of_bonding": 3, "is_polar": false, "nearest_neighbours_Å": {"Zn–Si": 2.48, "Ba–Si": 3.48, "Ba–Zn": 3.49}, "neighbours": {"Ba1": "8 Zn (2 at 3.50, 4 at 3.51 and 2 at 3.59 Å) and 4 Si at 3.54 Å", "Ba2": "4 Si (1 at 3.48, 1 at 3.53 and 2 at 3.54 Å) and 8 Zn at 3.49 to 3.71 Å", "Zn1": "2 Si at 2.48 Å (122° apart), 1 Zn at 2.75 Å and 6 Ba (2 at 3.49, 3 at 3.50 and 1 at 3.53 Å)", "Zn2": "1 Si at 2.49 Å, 2 Zn at 2.62 Å and 6 Ba at 3.51 to 3.71 Å", "Si": "3 Zn (2 at 2.48 and 1 at 2.49 Å) and 6 Ba (1 at 3.48, 1 at 3.53 and 4 at 3.54 Å)"}, "lowest_mixture_of_other_formulas": [{"formula": "BaZnSi", "space_group": "P6_3/mmc", "share_of_atoms": 0.5, "formation_energy_eV_per_atom": -0.468, "structure_is_from": "the Materials Project"}, {"formula": "BaZn5", "space_group": "Cmcm", "share_of_atoms": 0.333, "formation_energy_eV_per_atom": -0.26, "structure_is_from": "the Materials Project"}, {"formula": "Ba2Si", "space_group": "Pnma", "share_of_atoms": 0.167, "formation_energy_eV_per_atom": -0.448, "structure_is_from": "the Materials Project"}], "energy_above_that_mixture_meV_per_atom": 30}, "structure": {"cell": {"a": 12.464, "b": 4.342, "c": 9.163, "beta": 96}, "sites": [["Ba", "2a", 0, 0, 0], ["Ba", "4i", 0.3377, 0, 0.3395], ["Zn", "4i", 0.0595, 0, 0.3818], ["Zn", "4i", 0.2791, 0, 0.9341], ["Si", "4i", 0.3867, 0, 0.7201]], "relaxed_in": "r²SCAN", "before_relaxation": {"source": "a guess, made by putting other elements into a known structure and scaling its cell", "space_group": "C2/m", "cell": {"a": 11.828, "b": 4.73, "c": 9.426, "beta": 109.1}, "sites": [["Ba", "2a", 0, 0, 0], ["Ba", "4i", 0.3273, 0, 0.3483], ["Zn", "4i", 0.0416, 0, 0.3721], ["Zn", "4i", 0.2756, 0, 0.9309], ["Si", "4i", 0.395, 0, 0.728]]}}, "notes_on_the_results": {"notes": ["DFT reaches this structure both by itself and after a learned potential has taken the relaxation's first steps. No distortion of lower symmetry was looked for, except any that an order of spins or orbitals brings, so the crystal may be unstable against one.", "The relaxed crystal is itself among the listed phases, one from Alexandria.", "The magnetic order is undecided, since the lowest states are too close to rank with confidence. DFT often gives a metal weak moments that the real one lacks, so this one's may not be real."]}, "run_times": {"relaxation_and_ground_state": ["The learned potential PET-MAD, first guess at the structure, which DFT may not use (9 atoms): 13 s on 4 vCPUs (AMD EPYC).", "r²SCAN single point, 7 runs (9 atoms): from 8 s (128 k-points, light settings) to 87 s (128 k-points, spin-polarised, light settings) on 4 vCPUs (Intel Xeon), summing to 4.5 min.", "r²SCAN single point, 8 runs: from 7 s (9 atoms, 162 k-points, spin-polarised, light settings) to 25 s (18 atoms, 81 k-points, spin-polarised, light settings) on 16 vCPUs, summing to 2.0 min.", "r²SCAN relaxation, 4 runs (9 atoms): from 6 s (162 k-points, 4 steps) to 37 s (162 k-points, spin-polarised, 7 steps) on 16 vCPUs, summing to 85 s.", "r²SCAN relaxation (9 atoms, 60 k-points, 3 steps): 9 s on 4 vCPUs (Intel Xeon).", "r²SCAN single point with band energies (9 atoms, 384 k-points, bands at 252 k-points, spin-polarised): 56 s on 16 vCPUs (AMD EPYC).", "Together these used 89 vCPU-minutes."]}}